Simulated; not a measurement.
{"formula": "CoNiB", "space_group": "Fdd2", "property": "orbital make-up of the electronic states", "method": {"name": "r²SCAN, with Löwdin's projections of the states", "program": "our DFT code", "known_error": "In our tests on 61 crystals, our DFT code and VASP agreed within 0.05 eV on a centre and 1 point on a share nine times in ten, but another choice of orbitals often changes a share by 10 to 60% of itself, and typically moves a centre by 0.1 eV, or by 0.3 for an early metal's d and 0.7 for a metal's p."}, "notes": ["Our DFT code projects the states on free atoms' orbitals, made orthogonal by Löwdin's method, and our own script averages over energy, so counts and shares are approximate.", "A shell's centre is the mean energy of the middle 80% of its filled states, over all its element's atoms, and its marks are the means around their 10% and 90% points. Its count includes its share of the bonds, so a formally empty shell has one too.", "Energies are from the Fermi level, and states are counted down to −12 eV, or −17 for B 2p. A shell may have gaps between its marks, so its centre is a mean and needn't be a level. Weight in a distant band can pull a mark far out, and the centre too.", "Densities of states are of both spins, and are converged to about 5%, except beside narrow peaks and in dips. Those at the Fermi level are averaged over about 0.1 eV, so beside a steep edge they take in its tail.", "The rest of the states lies in shells that aren't named, such as most elements' outer s, or in no orbital, as between the atoms. Most metals' empty p shells aren't projected on, so their neighbours' counts and shares take in part of that weight.", "The remaining notes are on the crystal's structure and ground state.", "r²SCAN puts the magnetic metals Cr, Fe and Co too low in energy beside many of their compounds, so one that has been made can seem unstable, most of all where that element is among its competing phases."], "caution": "The crystal's structure or ground state is in some doubt; see the notes after the results.", "structure": {"cell": {"a": 7.856, "b": 9.261, "c": 6.068}, "sites": [["Co", "16b", 0.0235, 0.1296, 0], ["Ni", "16b", 0.0733, 0.119, 0.5759], ["B", "16b", 0.0502, 0.2281, 0.2786]], "relaxed_in": "r²SCAN", "starting_structure": "a calculated one from the Alexandria database"}, "values": {"filled_shells": {"Co 3d": {"electrons_per_atom": 7.9, "centre_eV": -2.2, "lower_mark_eV": -4.8, "upper_mark_eV": -0.5}, "Ni 3d": {"electrons_per_atom": 8.8, "centre_eV": -1.99, "lower_mark_eV": -4.1, "upper_mark_eV": -0.6}, "B 2p": {"electrons_per_atom": 2.7, "centre_eV": -4.39, "lower_mark_eV": -6.6, "upper_mark_eV": -2.2}}, "states_at_the_fermi_level_per_eV_per_atom": 0.6, "mean_states_per_eV_per_atom_in_ranges_from_the_fermi_level": {"−1.5 to 0 eV": 1.55, "−0.3 to 0 eV": 0.9, "0 to 0.3 eV": 0.51, "0 to 1.5 eV": 0.39}, "shares_at_the_fermi_level_percent": {"Co 3d": 45, "Ni 3d": 42, "B 2p": 6, "the rest": 7}, "states_at_the_fermi_level_per_eV_per_atom_of_its_element": {"Co 3d": 0.81, "Ni 3d": 0.75, "B 2p": 0.1}}, "ground_state": {"method": "r²SCAN", "program": "our DFT code", "energy_above_hull_meV_per_atom": 119, "magnetic_order": "ferromagnetic"}, "notes_on_the_results": {"notes": ["Within 1.5 eV of the Fermi level the density of states, per eV and atom and averaged over about 0.1 eV, is highest (1.94) at −1.00 eV. It stays above half of that from −2.12 to −0.18 eV, which reaches beyond those 1.5 eV. Within 1.5 eV of the Fermi level it is lowest (0.24) at +1.40 eV.", "The remaining notes are on the crystal's structure and ground state.", "Another structure of this formula, one from Alexandria in space group Fmmm, lies 99 meV per atom below the crystal.", "DFT often gives a metal weak moments that the real one lacks, so this one's may not be real."]}, "run_times": {"this_property": ["Our DFT code, r²SCAN single point with density of states (12 atoms, 8×8×8 k-mesh, 16×16×16 k-mesh for the density of states, spin-polarised): 4.1 min on 16 vCPUs (Intel Xeon)."]}}